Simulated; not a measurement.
{"formula": "Sr5In4Bi5", "space_group": "P4nc", "property": "relaxed structure and formation energy", "method": {"name": "r²SCAN+rVV10", "program": "dft"}, "notes": ["A learned potential took the relaxation's first steps, and DFT finished it. No distortion of lower symmetry was looked for, except any that an order of spins or orbitals brings, so the crystal may be unstable against one.", "The hull is built from a list of measured and predicted phases of these elements, in the same method. Most of those were relaxed by a learned potential and then loosely by DFT, which in a few left the potential's cell as it was.", "Without spin–orbit coupling, which lowers free atoms of Tl, Pb, Bi and Po, the cohesive energy is too high.", "The states at the Fermi level are averaged over about 0.1 eV.", "A label such as Sr1 counts that element's sites, in the structure's order.", "The formation energy is relative to fcc Sr (ferromagnetic in r²SCAN+rVV10, unlike the real metal; the moments lower that metal by about 8 meV per Sr atom), fcc In and rhombohedral Bi.", "Our list of phases has no other structure of this formula, so none was compared."], "caution": "Some of these results are doubtful; see the notes after them.", "values": {"formation_energy_eV_per_atom": -0.749, "energy_above_hull_meV_per_atom": 33, "cohesive_energy_eV_per_atom": 3.11, "band_gap_eV": 0.0, "states_at_fermi_level_per_eV_per_atom": 0.63, "unenhanced_sommerfeld_coefficient_mJ_per_K2_per_mol_of_atoms": 1.48, "density_g_per_cm3": 6.93, "volume_Å3_per_atom": 33.24, "magnetic_order": "none", "formation_energy_with_spin_orbit_eV_per_atom": -0.757, "band_gap_with_spin_orbit_eV": 0.0, "states_at_fermi_level_with_spin_orbit_per_eV_per_atom": 0.42, "dimensions_of_bonding": 3, "is_polar": true, "nearest_neighbours_Å": {"In–Bi": 2.89, "Sr–Bi": 3.29}, "neighbours": {"Sr1": "5 Bi (1 at 3.29 and 4 at 3.37 Å) and 4 In at 3.56 Å", "Sr2": "6 Bi (5 at 3.36 to 3.61 and 1 at 4.13 Å) and 4 In at 3.57 to 3.95 Å [1 more Bi at 4.85 Å]", "In": "3 Bi (1 at 2.89, 1 at 3.20 and 1 at 3.33 Å), 2 In at 2.93 Å and 4 Sr at 3.56 to 3.75 Å", "Bi1": "5 Sr (1 at 3.29 and 4 at 3.36 Å) and 4 In at 3.33 Å", "Bi2": "2 In at 2.89 and 3.20 Å and 6 Sr (5 at 3.37 to 3.61 and 1 at 4.13 Å) [1 more Sr at 4.85 Å]"}, "lowest_mixture_of_other_formulas": [{"formula": "Sr5In2Bi6", "space_group": "Pbam", "share_of_atoms": 0.542, "formation_energy_eV_per_atom": -0.859, "structure_is_from": "the Materials Project"}, {"formula": "Sr3InBi3", "space_group": "Pnma", "share_of_atoms": 0.25, "formation_energy_eV_per_atom": -0.929, "structure_is_by_analogy": true}, {"formula": "SrIn4", "space_group": "I4/mmm", "share_of_atoms": 0.208, "formation_energy_eV_per_atom": -0.404, "structure_is_from": "the Materials Project"}], "energy_above_that_mixture_meV_per_atom": 33}, "structure": {"cell": {"a": 10.284, "c": 8.8}, "sites": [["Sr", "2a", 0, 0, 0], ["Sr", "8c", 0.1061, 0.3058, 0.3261], ["In", "8c", 0.0732, 0.8124, 0.6711], ["Bi", "2a", 0, 0, 0.3744], ["Bi", "8c", 0.0995, 0.6876, 0.0028]], "relaxed_in": "r²SCAN+rVV10", "before_relaxation": {"source": "a guess, made by putting other elements into another crystal's structure, and relaxing or resizing it with learned potentials", "space_group": "P4nc", "cell": {"a": 10.348, "c": 8.83}, "sites": [["Sr", "2a", 0, 0, 0], ["Sr", "8c", 0.1052, 0.3059, 0.3274], ["In", "8c", 0.0764, 0.8138, 0.6677], ["Bi", "2a", 0, 0, 0.3719], ["Bi", "8c", 0.0992, 0.6904, 0.0029]]}}, "notes_on_the_results": {"notes": ["The values with spin–orbit coupling rest on a further run, with no atom moved. All the others leave it out. The coupling's change in the states at the Fermi level is only rough, above all near a band's edge, since its tetrahedra aren't corrected for the bands' curvature.", "The relaxed crystal is itself among the listed phases, one built by analogy with a form of Ba₅In₄Bi₅.", "No moments survive from a start with parallel spins.", "Spin–orbit coupling's change in the states at the Fermi level is so large that it may come from a sharp peak in the density of states, and is then unreliable."], "on_the_method": {"known_error": "On compounds with a large volume per atom in our tests, it missed measured formation enthalpies by 0.06 eV per atom and volumes by 1.7% on average. Its competing phases and elements may have used any of our builds. Put on one zero, their energies agreed within 0.13 meV per atom in nine of ten, but about one magnetic run in fifty ended in another state."}}, "run_times": {"relaxation_and_ground_state": ["The learned potential PET-MAD, first guess at the structure, which DFT may not use (28 atoms): 10 s on 4 vCPUs (AMD EPYC).", "r²SCAN+rVV10 single point, 4 runs (28 atoms): from 27 s (36 k-points, light settings) to 59 s (3×3×3 k-mesh, spin-polarised) on 16 vCPUs (Intel Xeon), summing to 2.9 min.", "r²SCAN+rVV10 relaxation (28 atoms, 54 k-points, 6 steps): 66 s on 16 vCPUs (Intel Xeon).", "r²SCAN+rVV10 single point with band energies (28 atoms, 54 k-points, bands at 54 k-points): 1.8 min on 16 vCPUs (Intel Xeon).", "r²SCAN+rVV10 single point with density of states (28 atoms, 36 k-points, 288-point k-mesh for the density of states): 68 s on 16 vCPUs (Intel Xeon).", "r²SCAN+rVV10+SOC single point with density of states (28 atoms, 36 k-points, 288-point k-mesh for the density of states): 4.9 min on 16 vCPUs (Intel Xeon).", "Together these used 3.1 vCPU-hours."]}}